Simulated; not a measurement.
{"formula": "Ni2Rh2Zn", "space_group": "C2/m", "property": "relaxed structure and formation energy", "method": {"name": "r²SCAN", "program": "dft", "known_error": "On magnetic metals in our tests, it missed measured formation enthalpies by 0.08 eV per atom and volumes by 2% on average. Its competing phases and elements may have used any of our builds. Put on one zero, their energies agreed within 0.13 meV per atom in nine of ten, but about one magnetic run in fifty ended in another state."}, "notes": ["A learned potential took the relaxation's first steps, and DFT finished it. No distortion of lower symmetry was looked for, except any that an order of spins or orbitals brings, so the crystal may be unstable against one.", "The hull is built from a list of measured and predicted phases of these elements, in the same method. Most of those were relaxed by a learned potential and then loosely by DFT, which in a few left the potential's cell as it was.", "In our tests the cohesive energies of 22 transition metals missed by 0.4 eV per atom on average, and a compound carries its elements' errors in proportion.", "The states at the Fermi level are averaged over about 0.1 eV.", "The formation energy is relative to ferromagnetic fcc Ni, fcc Rh and hcp Zn.", "Our list of phases has no other structure of this formula, so none was compared.", "r²SCAN can give a metal moments that are too large, or that the real one lacks, and can choose the wrong order."], "values": {"formation_energy_eV_per_atom": -0.109, "energy_above_hull_meV_per_atom": 66, "cohesive_energy_eV_per_atom": 4.44, "band_gap_eV": 0.0, "states_at_fermi_level_per_eV_per_atom": 0.82, "unenhanced_sommerfeld_coefficient_mJ_per_K2_per_mol_of_atoms": 1.94, "density_g_per_cm3": 10.35, "volume_Å3_per_atom": 12.46, "magnetic_order": "ferromagnetic", "kind_of_order_is_decided_in_this_method": true, "net_moment_μB_per_formula_unit": 2.43, "dimensions_of_bonding": 3, "is_polar": false, "nearest_neighbours_Å": {"Ni–Ni": 2.56, "Ni–Rh": 2.57, "Rh–Zn": 2.59}, "neighbours": {"Ni": "3 Ni (1 at 2.56 and 2 at 2.58 Å), 6 Rh (1 at 2.57, 4 at 2.59 and 1 at 2.66 Å) and 3 Zn (1 at 2.61 and 2 at 2.63 Å) [cuboctahedron]", "Rh": "6 Ni (1 at 2.57, 4 at 2.59 and 1 at 2.66 Å), 3 Rh (1 at 2.58 and 2 at 2.67 Å) and 3 Zn (2 at 2.59 and 1 at 2.60 Å) [cuboctahedron]", "Zn": "6 Rh (4 at 2.59 and 2 at 2.60 Å) and 6 Ni (2 at 2.61 and 4 at 2.63 Å) [cuboctahedron]"}, "shortest_distances_of_other_pairs_Å": {"Zn–Zn": 3.69}, "lowest_mixture_of_other_formulas": [{"formula": "Ni4Rh", "space_group": "I4/m", "share_of_atoms": 0.5, "formation_energy_eV_per_atom": -0.002, "structure_is_from": "Alexandria"}, {"formula": "RhZn", "space_group": "Pm-3m", "share_of_atoms": 0.4, "formation_energy_eV_per_atom": -0.436, "structure_is_from": "the Materials Project"}, {"formula": "Rh", "share_of_atoms": 0.1}], "energy_above_that_mixture_meV_per_atom": 66}, "structure": {"cell": {"a": 8.098, "b": 3.687, "c": 5.784, "beta": 133.79}, "sites": [["Ni", "4i", 0.1976, 0, 0.5965], ["Rh", "4i", 0.405, 0, 0.2064], ["Zn", "2a", 0, 0, 0]], "relaxed_in": "r²SCAN", "before_relaxation": {"source": "a calculated one from the Alexandria database", "space_group": "C2/m", "cell": {"a": 8.234, "b": 3.718, "c": 5.847, "beta": 133.95}, "sites": [["Ni", "4i", 0.1991, 0, 0.5962], ["Rh", "4i", 0.4029, 0, 0.2063], ["Zn", "2a", 0, 0, 0]]}}, "run_times": {"relaxation_and_ground_state": ["The learned potential PET-OMat, first guess at the structure, which DFT may not use (5 atoms): 11 s on 4 vCPUs (Intel Xeon).", "r²SCAN single point, 6 runs (5 atoms): from 17 s (144 k-points, spin-polarised) to 64 s (768 k-points, spin-polarised, light settings) on 4 vCPUs, summing to 3.1 min.", "r²SCAN single point, 25 runs (spin-polarised): from 8 s (10 atoms, 384 k-points, light settings) to 23 s (20 atoms, 192 k-points, light settings) on 16 vCPUs (AMD EPYC), summing to 5.3 min.", "r²SCAN relaxation, 4 runs (spin-polarised): from 12 s (5 atoms, 640 k-points, 6 steps) to 23 s (10 atoms, 300 k-points, 5 steps) on 16 vCPUs (AMD EPYC), summing to 72 s.", "r²SCAN single point with band energies (5 atoms, 1,296 k-points, bands at 814 k-points, spin-polarised): 16 s on 16 vCPUs (AMD EPYC).", "Together these used 2.0 vCPU-hours."]}}